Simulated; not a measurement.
{"formula": "Ca3SiO5", "space_group": "R3m", "property": "point defect", "of": {"defect": "Cl on O's site", "site": ["O", "3a", 0, 0, 0.8294]}, "method": {"name": "HSE06 supercell at one k-point, with the atoms held where r²SCAN left them after a search in PBEsol, and corrected for its size", "program": "VASP 6.6.1, with our DFT code for the band gap and the permittivities, and pydefect 0.10.1 for the correction", "known_error": "Twenty donors' levels were 0.13 eV from measured ones on average, but the eight deeper than 0.1 eV were 0.3 off and the worst 1.2."}, "notes": ["Charges from +1 to −1 were calculated, in a supercell of 108 atoms whose images lie 11.7 Å apart. There, at one mean-value k-point, away from Γ, VASP relaxed ten defect structures with PBEsol, and then, with r²SCAN, the best at each charge that the defect held. A relaxation stops, often at its first step in the second functional, once it is predicted to gain under 4 meV more in the first or 8 meV in the second, and that gain is counted. One that runs out of steps may have up to 50 meV left. The size correction (after Kumagai and Oba) uses a static permittivity of 8.9 to 10.8 by axis. Of three sites it is on the one that is lowest at a charge of +1, by 0.83 and 1.59 eV in PBEsol. Its other charges were started only there, and on another site its levels may differ. Of the nine sites that O has, only three were calculated.", "Only the nearest neighbours are listed, so longer bonds may be left out.", "The remaining notes are on the crystal's structure and ground state.", "The gap in r²SCAN is typically 20 to 30% too narrow, by our tests."], "caution": "Some of these results are doubtful; see the notes after them.", "values": {"host_band_gap_eV": 4.82, "stable_charges": [1, 0], "further_charges_may_be_stable": true, "transition_levels": [{"charges": "+1/0", "above_valence_band_eV": 4.75, "below_conduction_band_eV": 0.07, "kind": "shallow donor"}]}, "structure": {"cell": {"a": 7.118, "c": 25.142}, "sites": [["Ca", "9b", 0.1505, 0.8495, 0], ["Ca", "9b", 0.1663, 0.8337, 0.7769], ["Ca", "9b", 0.1828, 0.8172, 0.5547], ["Si", "3a", 0, 0, 0.2239], ["Si", "3a", 0, 0, 0.4379], ["Si", "3a", 0, 0, 0.6587], ["O", "3a", 0, 0, 0.059], ["O", "3a", 0, 0, 0.1595], ["O", "3a", 0, 0, 0.3721], ["O", "3a", 0, 0, 0.5928], ["O", "3a", 0, 0, 0.8294], ["O", "3a", 0, 0, 0.945], ["O", "9b", 0.1239, 0.8761, 0.6815], ["O", "9b", 0.125, 0.875, 0.4599], ["O", "9b", 0.208, 0.792, 0.9109]], "relaxed_in": "r²SCAN", "starting_structure": "a calculated one from the Materials Project"}, "ground_state": {"method": "r²SCAN", "program": "our DFT code", "energy_above_hull_meV_per_atom": 52, "magnetic_order": "none"}, "notes_on_the_results": {"notes": ["The perfect crystal gains by a distortion that a defect or a carrier set off in another calculation, so it is probably unstable at 0 K, and these numbers are for the undistorted form.", "VASP then ran HSE06 on two of the defect's structures and on the perfect cell, with the atoms held. Those are the states that were stable in r²SCAN or might become so, and the hybrid hasn't tested any other charge. The valence-band top is the perfect cell's highest level, moved by r²SCAN's step from its k-point to the true top, and the gap of 4.8 eV is HSE06's by our DFT code.", "As the Fermi level rises through the gap, the defect's charge goes from +1 to 0. (+1/0) is shallow: no deeper state of its electron was found, and a hydrogen-like model with a calculated band mass of 0.49 free-electron masses binds it by roughly 0.074 eV. No negative state was found to be stable in the gap.", "Counting from the valence-band top, the study from r²SCAN's energies, in the same gap, has (+1/0) shallow, about 0.074 eV from the conduction-band bottom by a hydrogen-like model.", "At a charge of +1, it has 6 Ca at 2.63 to 2.66 Å and 4 O at 2.72 to 2.91 Å, where O had 6 Ca at 2.37 to 2.44 Å and 4 O at 2.72 to 2.91 Å.", "In HSE06 some of the charge is in a band at a charge of 0, so that state is left out.", "At a charge of −1 the extra electrons spread widely from each of the search's usual starting structures that settled in PBEsol, whose conduction band lies too low. So four distorted starting structures were relaxed again at a k-point where that band lies 0.40 eV higher. None gave a settled structure with those electrons localised in the gap. A DX centre isn't ruled out.", "These further numbers aren't settled. A state at a charge of 0 isn't counted, since some of the charge is in a band. If it is counted, then by HSE06's own states, at +1 and 0, (+1/0) lies 0.14 eV inside the conduction band. The energy of so spread an electron depends on the cell. At its one k-point, the perfect crystal's lowest empty level lies 0.42 eV above the conduction-band bottom, and the electron gains up to 0.09 eV by exchange with itself.", "A shallow level's depth isn't the hybrid's own, since the model takes its mass and permittivity from the study in r²SCAN. HSE06 often makes so wide a gap too narrow, by a few tenths of an eV or, in the widest, by over 2 eV, so levels may lie further from one edge or both than is given, and one just inside the true gap may be missed.", "The remaining notes are on the crystal's structure and ground state.", "Another structure of this formula, one from the Materials Project in space group P-1, lies 36 meV per atom below the crystal."]}, "run_times": {"this_property": ["Our DFT code, r²SCAN single point (27 atoms, 25 k-points): 12 s on 4 vCPUs (AMD EPYC).", "Our DFT code, HSE06 single point (27 atoms, 16 k-points): 40 s on 16 vCPUs (AMD EPYC).", "Our DFT code, r²SCAN single point with band energies (27 atoms, 4×4×4 k-mesh, bands at 4 k-points): 22 s on 4 vCPUs (AMD EPYC).", "Our DFT code, r²SCAN DFPT Γ-point phonons, permittivity and Born charges with their ground state (27 atoms, 25 k-points, further k-points of its own for the field's response): 68 s on 16 vCPUs (AMD EPYC).", "pydefect, finite-size charge corrections, 10 runs: 2 to 3 s each on 4 vCPUs (AMD EPYC), summing to 21 s.", "Its runs, timed or not, include those on the perfect crystal, and the semilocal search for the defect's structures."]}}